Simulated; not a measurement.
{"formula": "BaCu2S2", "space_group": "P-3m1", "property": "electric field gradients and quadrupole couplings", "method": {"name": "r²SCAN", "program": "dft", "known_error": "In our tests on 74 crystals, 83 quadrupole couplings of various elements lay typically 10% from the measured ones, and within 25% four times in five, though small ones can be far off."}, "notes": ["The gradients are for atoms at rest. Vzz is the tensor's principal value of largest size. A coupling is the size of eQVzz/h, for the isotope's tabulated quadrupole moment Q (Stone, IAEA, INDC(NDS)-0833, 2021).", "The remaining notes are on the crystal's structure and ground state.", "r²SCAN puts Cu's and Ag's filled d levels too high, so such a compound's gap is typically 0.6 to 1.1 eV too narrow, and can close."], "values": {"sites": {"Ba": {"Vzz_1e21_V_per_m2": -10.1, "asymmetry": 0.0, "isotope": "137Ba", "quadrupole_coupling_size_MHz": 57.7, "highest_NQR_line_MHz": 28.9}, "Cu": {"Vzz_1e21_V_per_m2": 1.65, "asymmetry": 0.0, "Vzz_axis": "along c (towards a neighbouring S)", "isotope": "63Cu", "quadrupole_coupling_size_MHz": 8.77, "highest_NQR_line_MHz": 4.38}, "S": {"Vzz_1e21_V_per_m2": -1.24, "asymmetry": 0.0, "isotope": "33S", "quadrupole_coupling_size_MHz": 2.08, "highest_NQR_line_MHz": 1.04}}}, "structure": {"cell": {"a": 4.042, "c": 7.097}, "sites": [["Ba", "1a", 0, 0, 0], ["Cu", "2d", "1/3", "2/3", 0.3769], ["S", "2d", "1/3", "2/3", 0.7118]], "relaxed_in": "r²SCAN", "starting_structure": "a calculated one from the Open Quantum Materials Database"}, "ground_state": {"method": "r²SCAN", "program": "dft", "energy_above_hull_meV_per_atom": 93, "magnetic_order": "none"}, "notes_on_the_results": {"notes": ["By Löwdin's projections, Cu's d orbitals hold 9.81 electrons, and dxy + dx²−y² − (dxz + dyz)/2 − dz² is +0.04, with z along the axis of Vzz. These counts move charge from anions to cations, so they compare only between sites with like neighbours, and to about 0.03 electron. A positive imbalance makes Vzz more positive, but uneven p orbitals, which aren't counted, often outweigh it.", "The remaining notes are on the crystal's structure and ground state.", "The crystal lies 93 meV per atom above another structure of this formula, one from our own calculations in space group P2_1/c.", "Another structure of this formula, a measured one (COD 1521193) in space group Pnma, lies 83 meV per atom below the crystal."]}, "run_times": {"this_property": ["r²SCAN single point with electric field gradients (5 atoms, 450 k-points): 9 s on 4 vCPUs (Intel Xeon).", "r²SCAN single point (5 atoms, 450 k-points): 11 s on 4 vCPUs (Intel Xeon).", "Together these used 80 vCPU-seconds."]}}